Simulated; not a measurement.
{"formula": "LaAu2Ge2", "space_group": "P4/nmm", "property": "optical response and colour of a metal", "method": {"name": "r²SCAN", "program": "dft", "known_error": "In our tests on 21 metals, its reflectance near 633 nm missed the measured one by 4 percentage points in the median, but by 19 to 28 in copper, TiN and AuAl₂, and in an earlier test by 38 in VN."}, "notes": ["The spectrum is that of independent particles, without local fields or spin–orbit coupling. The free electrons' damping isn't calculated, but taken as 0.1 eV. The transitions between bands are smeared by 0.1 eV, and their lifetimes, which would smooth peaks and dips, are left out.", "A reflectance is a flat surface's at normal incidence, and the colour is that of its mirror reflection in daylight. They and ε are means over polarisations. The film is free-standing and has that mean ε, and the sunlight is AM1.5G. The sphere is far smaller than the wavelength, and a value for a range is a mean over photon energy.", "r²SCAN puts the filled d bands of Au too high, so any transitions from them begin too low, in a true metal by some tenths of an eV. r²SCAN misplaces the f levels of La, so the transitions from or to them are unreliable.", "The lowest plasmon is taken as the first energy at which ε₁ rises through zero with an ε₂ under 2, or under 5 if that zero is sharp. The strongest peak of energy loss can lie far higher. Over 8 eV ε₁ often grazes zero, so the plasmon can be many eV wide, and another zero could have counted. Its energy hasn't been tested against measurement."], "structure": {"origin_choice": 2, "cell": {"a": 4.506, "c": 10.374}, "sites": [["La", "2c", 0.25, 0.25, 0.2488], ["Au", "2a", 0.75, 0.25, 0], ["Au", "2c", 0.25, 0.25, 0.6257], ["Ge", "2b", 0.75, 0.25, 0.5], ["Ge", "2c", 0.25, 0.25, 0.8678]], "relaxed_in": "r²SCAN", "starting_structure": "a calculated one from the Open Quantum Materials Database"}, "values": {"unscreened_plasma_energy_of_free_electrons_eV": 4.39, "least_unscreened_plasma_energy_over_polarisations_eV": 3.46, "polarisation_of_plasmon_and_onset": "across c", "lowest_plasmon_eV": 12.86, "interband_onset_eV": null, "reflectance_percent": {"450 nm": 54, "550 nm": 55, "633 nm": 54, "650 nm": 54}, "permittivity_at_633_nm": {"ε1": 1.9, "ε2": 22}, "interband_ε2": {"0.5 eV": 68, "0.75 eV": 42, "1 eV": 32, "1.25 eV": 20, "1.5 eV": 17, "2 eV": 22, "3 eV": 13, "5 eV": 7.0}, "colour_CIELAB": {"L*": 79, "a*": -1, "b*": 1, "C*": 1}, "sunlight_absorbed_by_an_opaque_piece_percent": 41, "daylight_through_a_10_nm_film_percent": 21, "width_of_hyperbolic_range_eV": 0.0, "absorption_of_a_small_sphere_in_water_um2_per_um3": {"400 to 700 nm": 15, "700 to 1350 nm": 6.4}, "mean_interband_ε2_from_800_to_2500_nm": 33}, "ground_state": {"method": "r²SCAN", "program": "dft", "energy_above_hull_meV_per_atom": 0, "magnetic_order": "none"}, "notes_on_the_results": {"notes": ["The free electrons' plasma energy is 4.39 eV (4.8 across c and 3.5 along c). The plasmon is given for light polarised across c, where the crystal conducts best. That polarisation's ε₁ first rises through zero at 1.53 eV, but with an ε₂ of 18 that is too damped to count as a plasmon. The lowest zero that is sharp, or has little loss, is the plasmon at 12.86 eV.", "Up to 8 eV, the mean ε₂ of the transitions between bands has a local peak of 22 at 2.0 eV. For light polarised across c, the ε₂ of the transitions between bands is already over 1 at 0.3 eV, the lowest energy that is looked at, so no onset is given. A clear window, in which it stays under 1 just above the plasmon, is looked for only where the plasmon lies under 5 eV.", "At 633 nm, depending on the polarisation, it reflects 55% across c and 52% along c, a contrast of 2 points by the unrounded values.", "The absorption of a small sphere of it in water has no strong, clear peak between 0.5 and 5 eV, but rises to 72 μm² per μm³ by 5 eV. The sphere's plasmon needs ε₁ near −3.5 and a small ε₂.", "From 2.08 eV to 2.50 eV, ε₁ is negative for one polarisation and positive for another, and that is the widest of several such stretches. But to count as hyperbolic it has to be larger in size than ε₂ in both, and no such range is 0.05 eV wide. Within that stretch it comes nearest at 2.20 eV, where ε is −1.9 + 22i across c and 1.5 + 18i along c.", "The remaining notes are on the crystal's structure and ground state.", "The crystal's relaxation began in space group P2_1/m with 10 atoms in the primitive cell, and ended within 0.03 Å of the higher symmetry of space group P4/nmm."]}, "run_times": {"this_property": ["r²SCAN single point with independent-particle optics (10 atoms, 294 k-points, 147-point k-mesh for the optics, 163 bands, k·p interpolation between the k-points): 43 s on 16 vCPUs (AMD EPYC)."]}}